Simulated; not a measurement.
{"formula": "Y3ZnC", "space_group": "Pm-3m", "property": "electric field gradients and quadrupole couplings", "method": {"name": "r²SCAN", "program": "dft", "known_error": "In our tests on 74 crystals, none a known magnet or with a U, 83 quadrupole couplings lay typically 10% from the measured ones, but small ones can be far off, and in four salts with nearly degenerate d orbitals Fe's Mössbauer splittings were mostly 1.6 to 3 times too large."}, "notes": ["The gradients are for atoms at rest. Vzz is the tensor's principal value of largest size.", "The gradients are those of the magnetic state, whose order, uneven filling of the orbitals or slight distortion can give a site a gradient or an asymmetry that the structure's symmetry forbids. Where it makes a site's atoms differ, the largest is given.", "The remaining notes are on the crystal's structure and ground state.", "r²SCAN can give a metal moments that are too large, or that the real one lacks, and can choose the wrong order."], "values": {"sites": {"Y": {"Vzz_1e21_V_per_m2": -24.2, "asymmetry": 0.0, "Vzz_axis": "along ⟨100⟩ (towards a neighbouring C)"}, "Zn": {"Vzz_1e21_V_per_m2": 0.0}, "C": {"Vzz_1e21_V_per_m2": 0.0}}}, "structure": {"cell": {"a": 4.884}, "sites": [["Y", "3c", 0, 0.5, 0.5], ["Zn", "1a", 0, 0, 0], ["C", "1b", 0.5, 0.5, 0.5]], "relaxed_in": "r²SCAN", "starting_structure": "a calculated one from the Alexandria database"}, "ground_state": {"method": "r²SCAN", "program": "dft", "energy_above_hull_meV_per_atom": 59, "magnetic_order": "ferromagnetic"}, "notes_on_the_results": {"notes": ["Among the atoms of Y, Vzz lies along 3 different directions."]}, "run_times": {"this_property": ["r²SCAN single point with electric field gradients, 2 runs (5 atoms, spin-polarised): 15 s (1,458 k-points) and 2.1 min (3,456 k-points) on 4 vCPUs."]}}